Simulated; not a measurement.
{"formula": "Mg4Ir2In5", "space_group": "P2/m", "property": "Bader charges", "method": {"name": "r²SCAN, with Bader's analysis of the density", "program": "our DFT code", "known_error": "In our tests on over 100 crystals, our DFT code's and VASP's mean charges of an element differed by 0.01 e in the median, and by about 0.3 e at most, in perchlorates, where our DFT code's match a calculation with all the electrons."}, "notes": ["Sites are numbered by element in the order of the structure's list, and are given only where an element's atoms differ by 0.05 e or more.", "A Bader charge is not an oxidation state: in a salt it's usually smaller, and in an alloy it also counts how the atoms share the space.", "Our own script averages the atoms' charges, and gives any maximum of the density on a bond between two like atoms of a non-metal or metalloid to those atoms.", "Electrons between the atoms, as in an electride, count as an atom's unless the density has a maximum there.", "The values leave out spin–orbit coupling."], "structure": {"cell": {"a": 7.599, "b": 3.123, "c": 9.639, "beta": 92.2}, "sites": [["Mg", "2m", 0.3054, 0, 0.1427], ["Mg", "2m", 0.3096, 0, 0.5601], ["Ir", "2n", 0.4162, 0.5, 0.3523], ["In", "1b", 0, 0.5, 0], ["In", "2n", 0.052, 0.5, 0.3388], ["In", "2n", 0.345, 0.5, 0.8487]], "relaxed_in": "r²SCAN", "starting_structure": "a calculated one from the Alexandria database"}, "values": {"mean_charges_e": {"Mg": 1.57, "Ir": -2.16, "In": -0.39}, "charges_of_unlike_sites_e": {"In1": -0.64, "In2": -0.3, "In3": -0.36}, "mean_basin_volumes_Å3": {"Mg": 6.3, "Ir": 29.6, "In": 28.8}}, "ground_state": {"method": "r²SCAN", "program": "our DFT code", "energy_above_hull_meV_per_atom": 71, "magnetic_order": "none"}, "run_times": {"this_property": ["Our DFT code, r²SCAN single point with Bader charges (11 atoms, 400 k-points): 14 s on 16 vCPUs (AMD EPYC)."]}}